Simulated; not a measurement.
{"fragment": "Al(CH3)3", "formula": "AlC3H9", "covered_by": "Cl*, 6 in the cell, or 5.6 a nm²", "face": "RuAl(100)", "about": "Part of a network of reactions for the thermal atomic layer deposition of RuAl on itself. The slab was cut from the crystal at rev-vdW-DF2's lattice (a = 2.993 Å), and is 8.8 Å thick, with its lowest 57% of atoms held and Al outermost. In rev-vdW-DF2 it had the lowest surface energy of 8 endings of 5 low-index faces that aren't polar, each in its smallest cell, at chemical potentials midway between those of the film's equilibria with its two neighbouring solids. In rev-vdW-DF2's tests of this slab with Cl, CO and an adatom, a finer k-mesh than the energies' moved an energy of adsorption by up to 0.02 eV (0.9%), a wider cell (where the site was the same) by 0.02 eV (0.9%), and more held layers by 0.02 eV (1.2%), where the percentages are of those energies' mean size.", "method": "Plane-wave PAW DFT in our DFT code. rev-vdW-DF2 made the structures and vibrations, from starts that learned potentials proposed, and r²SCAN+rVV10, optB88-vdW and RPBE are single points on those structures. optB88-vdW is close kin to rev-vdW-DF2, so their agreement shows little. RPBE has no dispersion, so it binds large fragments too weakly, to the slab and to each other. A star marks what is adsorbed. Energies are electronic, with no zero-point energy unless they say so. PET-MAD ran with D3 dispersion. The slab is Al48Ru36, with its lowest 48 atoms held, in a cell of 1.07 nm² by 27.5 Å, with a dipole correction. Its k-mesh is 2×2 shifted for structures and 3×3 for energies, which are extrapolated from a Gaussian smearing of 0.2 eV. Each energy had a search for lower electronic states. rev-vdW-DF2's also tested for a magnet, and the other methods have spin only where it found one. In a bond or a structure the slab's atoms are marked (s) and the layer's (l), and z is from the slab's highest atom under the layer alone. Atoms count as bonded within 1.22 times the sum of their covalent radii plus 0.1 Å, and hollows of different stacking aren't told apart. Wavenumbers are with the slab held still, so by the reduced mass the stretch of a bond to one of its atoms is too low, by up to about half where that atom is much the lighter. The layer is held still too, so the stretch of a heavy atom's bond to one of its light atoms can be several times too low. The layer's copies are spectators, and whatever the equation names is added to them. Every structure has that same count, which stay whole on the slab but are arranged anew, and its energy is taken against the layer alone, as its own search arranged it, which needn't be the lowest way. What is added can squeeze the spectators into the rest of a small cell, which can cost more than on a wide face at this coverage. Only a metal atom that is added, bare or in a complex, may bond to spectators, and not if one of its ligands is their like. Any other bond to one counts as another species, and so as another step. Whether such a layer would form, or last at a process's temperature, isn't tested here.", "the_layer_alone_in_rev-vdW-DF2": {"copies_by_their_bonds": {"Cl to 1 Al": 3, "Cl to 2 Al": 3}}, "known_errors": ["Against 9 binding energies of H, O and small molecules on Ru, Rh and Ir, derived from measurements, the mean absolute error was 0.33 eV (29% of the mean size) in rev-vdW-DF2, 0.49 (43%) in r²SCAN+rVV10, 0.33 (29%) in optB88-vdW and 0.29 (25%) in RPBE. In rev-vdW-DF2, all of them were too strong. RPBE's error is mostly that of NH₃ and two alkanes, which it binds too weakly or not at all. In rev-vdW-DF2, 7 differences between them of over 0.2 eV (0.61 on average) were 25% off, and 100% had the right sign. So rev-vdW-DF2 missed our pass mark (0.2 eV and 25%, with differences under 50% off and 85% right in sign). Trends between faces are barely tested. No measured case had a halogen, a precursor or a large ligand, or was on Mo or a compound.", "In all 26 whole reactions that were checked against tabulated enthalpies (of metal halides, carbonyls and RuO₄), all four methods put the way from the gaseous precursor to the film too far uphill, by a mean 1.6 to 1.9 eV a molecule (47% to 57% of the mean size). Their spread doesn't show this error, and how it's shared among the steps is unknown.", "That check is of clean faces. Among spectators only two values were checked, water's binding among O on Ru and CO's barrier to burning among O on Rh (with 0.44 of a layer, against the measured 0.5), and the mean absolute error was 0.18 eV (20% of the mean size) in rev-vdW-DF2, 0.33 (37%) in r²SCAN+rVV10, 0.18 (21%) in optB88-vdW and 0.27 (30%) in RPBE. These are too few for a pass.", "A lower arrangement may exist. A fragment that is no step's reactant has seldom had such a start.", "Of 161 random states and tops on covered faces, a search twice as long from another seed found one lower by over 0.1 eV for 29 (18%), by 1.12 eV at most, and only a higher one for 25. It found one for 1 of the 2 that had none.", "In 14 random cases with no spin in the narrower cells, VASP's r²SCAN+rVV10 gave the saddles' heights over their two ends within 0.008 eV of this program's on average (1.0% of their mean size), and 0.04 eV at worst."], "search": "The learned potential PET-MAD relaxed 56 starts, and then 48 changes to the lowest. The starts brought the free molecule down onto the layer or into a hole in it, or took its poses from the clean face, so a lower form may lie behind a barrier. Another learned potential relaxed the lowest again. DFT relaxed 7 of the proposed structures.", "reaction": "Al(CH3)3(g) → Al(CH3)3*", "its_energy_eV": {"covered": {"rev-vdW-DF2": -1.79, "r²SCAN+rVV10": -2.21, "optB88-vdW": -1.74, "RPBE": -0.07, "range": "2.14 eV, 147% of their mean size (0.47 eV without RPBE)", "signs": "agree"}, "clean": {"rev-vdW-DF2": -1.49, "r²SCAN+rVV10": -1.71, "optB88-vdW": -1.47, "RPBE": -0.55}}, "rise_from_the_clean_face_eV": {"rev-vdW-DF2": -0.3, "r²SCAN+rVV10": -0.5, "optB88-vdW": -0.27, "RPBE": 0.48, "range": "0.98 eV, 253% of their mean size (0.23 eV without RPBE)", "signs": "differ, but only by RPBE's"}, "entrance": "PET-MAD pressed the molecule through the layer onto the slab and lifted it off in several ways, and DFT relaxed only the highest point of the lowest one or two, with the height of its centre held and springs that keep its bonds from stretching far, which can raise it. A point whose layer then moved by over 0.8 Å is passed over, so the easiest way in may be lower. It lay 2.6 Å from the slab, and at -0.73 eV against the free molecule in rev-vdW-DF2. So no clear barrier over the gas was seen, but the potential may hide one further in. In rev-vdW-DF2 it takes 0.6 eV/Å to hold it there, so it's on a steep slope, and the top lies elsewhere. The layer moved by up to 0.3 Å in that relaxation, so a point further in may lie higher.", "in_rev-vdW-DF2": {"bonded": "Al to 4 Al and 1 Ru; C to 1 Al (×3); Al to a spectator's Cl", "bonded_on_the_clean_face": "Al to 4 Al and 1 Ru; C to 1 Al (×2)", "bonds_to_the_slab_Å": {"Al1–Al(s)": [2.6, 2.65, 2.65, 2.86], "Al1–Ru(s)": [2.74], "C2–Al(s)": [2.14], "C6–Al(s)": [2.21], "C10–Al(s)": [2.2]}, "own_bonds_Å": {"Al1–C2": 2.19, "Al1–C6": 2.1, "Al1–C10": 2.11}, "bader_charge_e": -0.22, "bader_charges_e": {"Al1": 2.18, "C2": -0.93, "C6": -0.95, "C10": -0.95}, "work_function_eV": {"the_layer_alone": 5.76, "with_it": 5.18}, "wavenumbers_cm-1": "171 176 225 231 239 258 265 277 291 335 339 356 403 434 469 523 535 594 667 711 718 1222 1226 1245 1365 1372 1377 1381 1398 1407 2874 2874 2896 2901 2922 2934 2995 3001 3013", "to_the_nearest_spectators_Å": ["Al1–Cl(l) 2.52", "H11–Cl(l) 2.45", "H9–Cl(l) 2.46"], "structure_Å": "Al1 0.00 0.00 1.43; C2 -0.10 2.10 2.02; H3 -0.87 2.91 2.03; H4 0.89 2.57 2.13; H5 -0.32 1.62 2.99; C6 -1.97 -0.24 2.11; H7 -2.54 0.70 2.24; H8 -1.47 -0.44 3.09; H9 -2.67 -1.10 2.11; C10 2.00 0.04 2.11; H11 2.68 0.91 2.20; H12 2.56 -0.90 2.19; H13 1.48 0.09 3.09; Ru(s) 0.02 -0.15 -1.30; Al(s) -2.11 -0.54 -0.07; Al(s) 0.45 -2.34 -0.15; Al(s) 2.16 0.23 -0.07; Al(s) -0.39 2.06 -0.11; Cl(l) 0.21 -2.42 2.09; Cl(l) 3.74 3.11 2.08; Cl(l) -3.68 -3.34 2.08"}, "run_times": ["a search for a fragment's layers with the learned potential PET-MAD (104 atoms): 2,814 s on 16 vCPUs (AMD EPYC).", "anneals by molecular dynamics, and relaxations with a learned potential, and not DFT (90 atoms): 114 s on one shared H100.", "relaxations with a learned potential, and not DFT, 2 runs (90 to 103 atoms): 1 to 2 s each on one shared H100.", "rev-vdW-DF2 relaxation of a slab in our DFT code, 12 runs (90 to 103 atoms): 56 to 256 s each on 16 vCPUs (AMD EPYC, Intel Xeon).", "rev-vdW-DF2 single point on a slab in our DFT code, with a search for lower electronic states, 6 runs (90 to 103 atoms): 28 to 557 s each on 16 vCPUs (AMD EPYC, Intel Xeon).", "a search for a fragment's poses with the learned potential PET-MAD (97 atoms): 335 s on 16 vCPUs (AMD EPYC).", "a search for a fragment's poses among spectators with the learned potential PET-MAD (103 atoms): 1,154 s on 16 vCPUs (Intel Xeon).", "r²SCAN+rVV10 single point on a slab in our DFT code, with a search for lower electronic states, 3 runs (90 to 103 atoms): 148 to 282 s each on 16 vCPUs (AMD EPYC, Intel Xeon).", "optB88-vdW single point on a slab in our DFT code, with a search for lower electronic states, 3 runs (90 to 103 atoms): 61 to 121 s each on 16 vCPUs (AMD EPYC, Intel Xeon).", "RPBE single point on a slab in our DFT code, with a search for lower electronic states, 3 runs (90 to 103 atoms): 25 to 84 s each on 16 vCPUs (AMD EPYC, Intel Xeon).", "rev-vdW-DF2 force constants of an adsorbate by finite differences in our DFT code, 3 runs (103 atoms): 351 to 473 s each on 16 vCPUs (AMD EPYC, Intel Xeon).", "rev-vdW-DF2 relaxation with a molecule's height held in our DFT code, with the learned potential PET-MAD choosing the steps, 2 runs (103 atoms): 180 to 307 s each on 16 vCPUs (AMD EPYC)."]}